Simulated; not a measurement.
{"formula": "CaPdP2O7", "space_group": "Imma", "property": "point defect", "of": {"defect": "Pd vacancy"}, "method": {"name": "HSE06 supercell at one k-point, with the atoms held where r²SCAN left them after a search in PBEsol, and corrected for its size", "program": "VASP 6.6.1, with our DFT code for the band gap and the permittivities, and pydefect 0.10.1 for the correction"}, "notes": ["Charges from +2 to −2 were calculated, in a supercell of 110 atoms whose images lie 11.5 Å apart. There, at one mean-value k-point, away from Γ, VASP relaxed 22 defect structures with PBEsol, and then, with r²SCAN, the best at each charge that the defect held. A relaxation stops, often at its first step in the second functional, once it is predicted to gain under 4 meV more in the first or 8 meV in the second, and that gain is counted. One that runs out of steps may have up to 50 meV left. The size correction (after Kumagai and Oba) uses a static permittivity of 6.6 to 15.7 by axis.", "At a charge of 0 or above, the vacancy's holes can bond the anions around it in many ways. So further starting structures brought those anions together, or moved one towards the empty site. The most promising new structures, if any, were also relaxed in r²SCAN, and count where it finds them clearly lower. A still lower one isn't ruled out."], "caution": "Some of these results are doubtful; see the notes after them.", "structure": {"cell": {"a": 5.873, "b": 12.963, "c": 7.26}, "sites": [["Ca", "4a", 0, 0, 0], ["Pd", "4c", 0.25, 0.25, 0.25], ["P", "8h", 0, 0.1398, 0.5616], ["O", "4e", 0, 0.25, 0.6632], ["O", "8h", 0, 0.0574, 0.7031], ["O", "16j", 0.2192, 0.1374, 0.4434]], "relaxed_in": "r²SCAN", "starting_structure": "a calculated one from the Materials Cloud three-dimensional crystals database, as copied in the data set Massive Atomic Diversity"}, "values": {"host_band_gap_eV": 2.37, "stable_charges": null, "transition_levels": [{"charges": "0/-1", "above_valence_band_eV": null, "below_conduction_band_eV": null}, {"charges": "-1/-2", "above_valence_band_eV": null, "below_conduction_band_eV": null}]}, "ground_state": {"method": "r²SCAN", "program": "our DFT code", "energy_above_hull_meV_per_atom": 0, "magnetic_order": "none"}, "notes_on_the_results": {"notes": ["VASP then ran HSE06 on two of the defect's structures and on the perfect cell, with the atoms held. Those are the states that were stable in r²SCAN or might become so, and the hybrid hasn't tested any other charge. The valence-band top is the perfect cell's highest level, moved by r²SCAN's step from its k-point to the true top, and the gap of 2.4 eV is HSE06's by our DFT code.", "As the Fermi level rises through the gap, the defect's charge seems to go from 0 to −1, then −2. (0/−1) isn't settled: at a charge of 0, a further hole may well be held like the one before it, but this method can't show by how much. (−1/−2) isn't settled: at a charge of −1, no state was found that holds its hole, but with a calculated band mass of 0.87 free-electron masses that would be bound too tightly for a hydrogen-like model. It isn't known whether the defect can turn positive.", "Counting from the valence-band top, the study from r²SCAN's energies, in the same gap, has (0/−1) not settled; (−1/−2) not settled. Not all of that study's levels are settled.", "At a charge of −2, its 4 nearest O (at first 2.03 Å away) move about 0.2 Å outwards.", "In HSE06 some of the charge is in a band at a charge of −1, so that state is left out.", "These further numbers aren't settled. A state at a charge of −1 isn't counted, since some of the charge is in a band. If it is counted, then by HSE06's own states, at −1 and −2, (−1/−2) lies 0.33 eV above the valence-band top. The energy of so spread a hole depends on the cell. At its one k-point, the perfect crystal's highest filled level lies 0.02 eV below the valence-band top, and the hole gains up to 0.09 eV by exchange with itself.", "The remaining notes are on the crystal's structure and ground state.", "In our tests on compounds of Rh, Ir, Pd, Pt or Au with oxygen or a halogen, so narrow a gap in r²SCAN was typically 45 to 65% narrower than HSE06's, which may itself be too wide."], "on_the_method": {"known_error": "This sort of defect wasn't checked systematically, but donors' levels deeper than 0.1 eV were 0.3 eV from measured ones on average, and anion vacancies' 0.5 eV."}}, "run_times": {"this_property": ["Our DFT code, r²SCAN single point (22 atoms, 32 k-points): 9 s on 4 vCPUs (AMD EPYC).", "Our DFT code, HSE06 single point with band energies (22 atoms, 75 k-points, bands at 2 k-points): 2.6 min on 16 vCPUs (AMD EPYC).", "Our DFT code, r²SCAN single point with band energies (22 atoms, 75 k-points, bands at 4 k-points): 14 s on 4 vCPUs (AMD EPYC).", "Our DFT code, r²SCAN DFPT Γ-point phonons, permittivity and Born charges with their ground state (22 atoms, 135 k-points, further k-points of its own for the field's response): 3.1 min on 16 vCPUs (AMD EPYC).", "pydefect, finite-size charge corrections, 21 runs: 2 to 3 s each on 4 vCPUs, summing to 48 s.", "Its runs, timed or not, include those on the perfect crystal, and the semilocal search for the defect's structures."]}}